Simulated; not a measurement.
{"formula": "ScMn2", "space_group": "P6_3/mmc", "property": "relaxed structure and ground state", "method": {"name": "PBE", "program": "VASP 6.6.1", "in_general": "The crystal is relaxed with density functional theory in VASP, a plane-wave PAW code, using PBE, a GGA functional, with spin. DFT starts from a learned potential's guess (PET-MAD or PET-OMat) where that lies near the starting structure, and from the starting structure too where the guess goes far. A few collinear magnetic orders are tried wherever a moment survives, and the relaxation keeps the starting symmetry unless such an order lowers it. All this is at 0 K, for perfectly ordered crystals, without zero-point energy, spin–orbit coupling, a Hubbard U or long-range dispersion forces. VASP gives the energies, forces and stresses, and our own optimiser moves the atoms and the cell, with the stress corrected for the finite cutoff."}, "caution": "Some of these results are doubtful; see the notes after them.", "values": {"volume_Å3_per_atom": 14.01, "density_g_per_cm3": 6.12, "formation_energy_eV_per_atom": -0.134, "band_gap_eV": 0.0, "magnetic_order": "antiferromagnetic", "net_spin_moment_μB_per_formula_unit": 0.0, "largest_atomic_spin_moment_μB": 1.63}, "structure": {"cell": {"a": 4.875, "c": 8.171}, "sites": [["Sc", "4f", "1/3", "2/3", 0.0641], ["Mn", "2a", 0, 0, 0], ["Mn", "6h", 0.8289, 0.6578, 0.25]], "relaxed_in": "PBE", "starting_structure": "a calculated one from the Materials Project", "before_relaxation": {"space_group": "P6_3/mmc", "cell": {"a": 5.342, "c": 8.235}, "sites": [["Sc", "4f", "1/3", "2/3", 0.0659], ["Mn", "2a", 0, 0, 0], ["Mn", "6h", 0.829, 0.658, 0.25]]}}, "notes_on_the_results": {"notes": ["Relaxed ScMn₂: space group P6_3/mmc, 12 atoms in the primitive cell, 14.01 Å³ per atom, 6.12 g/cm³", "Neighbours: Sc has 12 Mn (3 at 2.86, 6 at 2.87 and 3 at 2.91 Å) and 4 Sc (3 at 3.00 and 1 at 3.04 Å). Mn1 has 6 Mn at 2.50 Å and 6 Sc at 2.86 Å [icosahedron]. Mn2 has 6 Mn (2 at 2.37 and 4 at 2.50 Å) and 6 Sc (4 at 2.87 and 2 at 2.91 Å) [icosahedron].", "DFT ends in this structure both from the starting structure and from a learned potential's guess.", "Formation energy: −0.134 eV per atom, from hcp Sc (space group P6_3/mmc) and α-Mn (space group I-43m, taken as ferrimagnetic, unlike the real metal).", "Magnetism: antiferromagnetic, with no net moment. Spins are opposed in all of the Mn1–Mn1 pairs at 4.09 Å and in 2/3 at 4.87 Å. The spins form alternating (102) layers, 2.9 Å apart. The moments within atomic spheres, whose radii are about 0.4 of each atom's shortest bond and so grow with it, are Mn1 ±1.63 μB.", "This is the lowest state found from 43 collinear starts. On one structure close to the final one, rougher runs with fewer k-points give the states these energies in meV per magnetic atom, by the share of pairs that are opposed: this order (all of Mn1–Mn1 at 4.09 Å and 2/3 at 4.87 Å), −50; all of Mn1–Mn1 at 4.09 Å and none at 4.87 Å, −39; 2/3 of Mn2–Mn2 at 2.37 Å, none of Mn1–Mn1 at 4.09 Å, 1/3 of Mn1–Mn2 at 4.22 Å and 2/3 of Mn1–Mn1 at 4.87 Å (0.4 to 1.1 μB on Mn), −4.8; parallel (1.0 μB on only 1/4 of the Mn), 0. With each relaxed and with the full k-points, this state lies 41 meV per magnetic atom below the state without moments. The list leaves out further states, from +7.2 up. The atoms that count as magnetic here are 1/4 of the Mn.", "By our own fit to the orders' energies, the couplings compete. So a non-collinear order, which this search leaves out, may be lower.", "This order strains the crystal by up to 0.2%, which is averaged out in the structure above.", "Band gap (PBE): none, so it is a metal. The density of states at the Fermi level, averaged over about 0.1 eV, is 0.99 per eV per atom."], "on_the_method": {"caveats": ["By our own fit to the orders' energies, the couplings compete. So a non-collinear order, which this search leaves out, may be lower."]}}, "run_times": {"this_calculation": ["VASP, PBE single point, 42 runs (12 atoms): from 82 s (196 k-points, light settings) to 20 min (48 k-points, spin-polarised, light settings) on 16 vCPUs, summing to 4.4 h.", "VASP, PBE single point, 10 runs (24 atoms): from 5.4 min (96 k-points, light settings) to 2.2 h (72 k-points, spin-polarised, light settings) on 32 vCPUs, summing to 9.7 h.", "The learned potential PET-OMat, finite-difference Hessian to precondition DFT's relaxation, 15 runs: from 8 s to 14 s (both of those: 24 atoms) on 4 vCPUs, summing to 2.6 min.", "VASP, PBE relaxation, 8 runs (12 atoms, spin-polarised): from 8.1 min (75 k-points, 4 steps) to 46 min (48 k-points, 7 steps) on 16 vCPUs, summing to 2.5 h.", "VASP, PBE relaxation, 7 runs (24 atoms, spin-polarised): from 31 min (60 k-points, 6 steps) to 2.7 h (54 k-points, 10 steps) on 32 vCPUs, summing to 9.6 h.", "VASP, PBE single point with band energies (24 atoms, 160 k-points, bands at 87 k-points, spin-polarised): 50 min on 32 vCPUs (AMD EPYC).", "Together these used 757 vCPU-hours."]}}